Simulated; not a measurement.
{"formula": "BaTaS3", "space_group": "Pnma", "property": "Bader charges", "method": {"name": "r²SCAN, with Bader's analysis of the density", "program": "our DFT code", "known_error": "In our tests on over 100 crystals, our DFT code's and VASP's mean charges of an element differed by 0.01 e in the median, and by about 0.3 e at most, in perchlorates, where our DFT code's match a calculation with all the electrons."}, "notes": ["A Bader charge is not an oxidation state: in a salt it's usually smaller, and in an alloy it also counts how the atoms share the space.", "Our own script averages the atoms' charges, and gives any maximum of the density on a bond between two like atoms of a non-metal or metalloid to those atoms.", "Electrons between the atoms, as in an electride, count as an atom's unless the density has a maximum there.", "The values leave out spin–orbit coupling."], "structure": {"cell": {"a": 6.855, "b": 9.715, "c": 6.877}, "sites": [["Ba", "4c", 0.0134, 0.25, 0.4984], ["Ta", "4a", 0, 0, 0], ["S", "4c", 0.0005, 0.25, 0.9705], ["S", "8d", 0.2319, 0.515, 0.7321]], "relaxed_in": "r²SCAN", "starting_structure": "a calculated one from the Alexandria database"}, "values": {"mean_charges_e": {"Ba": 1.54, "Ta": 2.04, "S": -1.19}, "mean_basin_volumes_Å3": {"Ba": 25.7, "Ta": 12.4, "S": 25.5}}, "ground_state": {"method": "r²SCAN", "program": "our DFT code", "energy_above_hull_meV_per_atom": 76, "magnetic_order": "none"}, "notes_on_the_results": {"notes": ["The remaining notes are on the crystal's structure and ground state.", "Another structure of this formula, a measured one (COD 4343774) in space group P6_3/mmc, lies 62 meV per atom below the crystal."]}, "run_times": {"this_property": ["Our DFT code, r²SCAN single point with Bader charges (20 atoms, 200 k-points): 29 s on 16 vCPUs (Intel Xeon)."]}}